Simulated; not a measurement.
{"formula": "Li3Pm2ErSe6", "space_group": "C2/m", "property": "refractive index and optical absorption", "method": {"name": "r²SCAN by independent particles, moved to HSE06's gap, without excitons, local fields, phonons or spin–orbit coupling", "program": "our DFT code", "known_error": "We have no test with 4f electrons held in the core, and in our tests on 54 other crystals with direct gaps over 1.2 eV, it missed the refractive index measured below the gap by 3% on average."}, "notes": ["The 4f electrons of Pm and Er are held in the core, so every transition from or to them is missing, and the real crystal can absorb light below these onsets.", "The onsets share the error of HSE06's gap. In our tests on six semiconductors with 4f electrons in the core, HSE06's gap was narrower than the measured one, mostly an edge of absorption, by 0.35 eV on average and by up to 0.6.", "Coordinates of k are in the reciprocal axes of the conventional cell.", "The remaining notes are on the crystal's structure and ground state.", "Pm and Er are calculated as trivalent, with their 4f electrons held in the core, so those moments and levels are left out. Their PAW files are pslibrary's, regenerated with an added f projector that was set by agreement with VASP.", "The gap in r²SCAN is typically 20 to 30% too narrow, by our tests."], "caution": "Some of these results are doubtful; see the notes after them.", "structure": {"cell": {"a": 7.138, "b": 12.37, "c": 6.927, "beta": 110}, "sites": [["Li", "2a", 0, 0, 0], ["Li", "4g", 0, 0.3378, 0], ["Pm", "4h", 0, 0.167, 0.5], ["Er", "2d", 0, 0.5, 0.5], ["Se", "4i", 0.2596, 0, 0.7527], ["Se", "8j", 0.2467, 0.338, 0.7546]], "relaxed_in": "r²SCAN", "starting_structure": "a calculated one from the Alexandria database"}, "values": {"refractive_index_at_long_wavelengths": 2.48, "electronic_permittivity": 6.17, "refractive_index_at_589_nm": 2.67, "refractive_index_at_589_nm_by_polarisation": {"perpendicular to the ab plane": 2.57, "along a": 2.72, "along b": 2.72}, "birefringence_at_long_wavelengths": 0.113, "birefringence_at_589_nm": 0.153, "abbe_number": null, "onset_of_direct_absorption_at_1_per_μm_eV": 3.3, "onset_above_band_gap_eV": 1.06, "onset_of_direct_absorption_at_10_per_μm_eV": 3.37, "direct_absorption_at_589_nm_per_μm": 0, "efficiency_of_an_ideal_solar_cell_0.5_μm_thick_by_direct_absorption_percent": 1.8}, "ground_state": {"method": "r²SCAN", "program": "our DFT code", "energy_above_hull_meV_per_atom": 3, "magnetic_order_without_4f_moments": "none"}, "notes_on_the_results": {"notes": ["Every transition is moved up by 0.44 eV, which makes the least direct gap 2.79 eV, as in HSE06. The band gap in HSE06 is 2.24 eV, and without phonons nothing is absorbed between the two.", "The transition across r²SCAN's least direct gap, at the zone-boundary point k = (0.5, 0.5, −0.5), is forbidden or nearly so: its Kane energy 2|p|²/m is under 0.01 eV. The first transition at that point whose mean Kane energy is 1 eV or more lies 0.55 eV higher.", "Direct absorption that is under 1 per μm, but can still matter in a thick piece, begins at the least direct gap of 2.79 eV.", "The polarisations' onsets lie close together: their spread, from where one reaches 1 per μm to where all do, is 0.02 eV.", "Up to 10 eV, the mean ε₂, smoothed by 0.1 eV, has peaks of 11 at 3.9 eV and 11 at 6.3 eV.", "The mean index rises by 0.1727 from 656 to 486 nm, for an Abbe number of 9.7, which doesn't count, since with phonons the crystal would absorb some of that light across its indirect gap.", "Sunlight (AM1.5G) offers 10.0 mA/cm² above the band gap of 2.24 eV, of which a film 500 nm thick on a mirror, with no reflection at its front, absorbs 1.0 by direct transitions. With only the radiative loss of a perfect absorber with that gap, a film's efficiency would be 1.8%. With so indirect a gap a real film also absorbs with a phonon's help, as silicon does, and could be far more efficient."]}, "run_times": {"this_property": ["Our DFT code, HSE06 single point with band energies (12 atoms, 36 k-points, bands at 3 k-points): 91 s on 16 vCPUs (Intel Xeon).", "Our DFT code, r²SCAN single point with independent-particle optics (12 atoms, 4×4×4 k-mesh, 138 bands, k·p interpolation between the k-points): 1.9 min on 4 vCPUs (Intel Xeon).", "Our DFT code, r²SCAN single point with independent-particle optics (12 atoms, 4×4×4 k-mesh, 1 k-point for the optics, 36 empty bands): 33 s on 4 vCPUs (Intel Xeon).", "Together these used 34 vCPU-minutes."]}}